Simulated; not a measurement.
{"formula": "Tl2Pd2O7", "space_group": "Fd-3m", "property": "spin–orbit splittings at the band edges", "method": {"name": "r²SCAN with spin–orbit coupling", "program": "dft", "known_error": "In our tests on 11 semiconductors with no atom heavier than tellurium, r²SCAN's split-off energies were typically 5% under the measured ones (in Carrier and Wei, arXiv:cond-mat/0403409), while its gaps are usually too narrow, and its spin splittings have had only one test against measurement (Sakano et al., arXiv:1205.3005)."}, "notes": ["The bands, and so the gap, were made self-consistent with spin–orbit coupling, with no atom moved.", "The crystal has an inversion, which with time reversal keeps every level twofold, so no band's spins are split.", "The remaining notes are on the crystal's structure and ground state.", "In our tests on compounds of Rh, Ir, Pd, Pt or Au with oxygen or a halogen, the gap in r²SCAN was typically 30 to 50% narrower than HSE06's, which may itself be too wide.", "With spin–orbit coupling a gap in r²SCAN is usually too narrow, so it needn't be nearer the real one than the gap without."], "caution": "Some of these results are doubtful; see the notes after them.", "values": {"r²SCAN_gap_without_the_coupling_eV": 1.54, "r²SCAN_gap_with_the_coupling_eV": 1.43, "valence_top_at": "Γ", "conduction_bottom_at": "Γ", "valence_spin_splitting_meV": 0, "valence_spin_splitting_coefficient_α_eV_Å": 0, "conduction_spin_splitting_meV": 0, "conduction_spin_splitting_coefficient_α_eV_Å": 0}, "structure": {"origin_choice": 2, "cell": {"a": 10.136}, "sites": [["Tl", "16c", 0, 0, 0], ["Pd", "16d", 0.5, 0.5, 0.5], ["O", "8a", 0.125, 0.125, 0.125], ["O", "48f", 0.4157, 0.125, 0.125]], "relaxed_in": "r²SCAN", "starting_structure": "a calculated one from the Alexandria database"}, "ground_state": {"method": "r²SCAN", "program": "dft", "energy_above_hull_meV_per_atom": 0, "magnetic_order": "none"}, "notes_on_the_results": {"notes": ["Without the coupling, the valence edge at Γ is a threefold level. With it, the second pair of levels there lies 89 meV lower than the first, and the third 142 meV lower. The closest fit to one threefold level has a split-off energy of 115 meV, with the reverse of the coupling's sign in p orbitals. That doesn't count as a value, since without the coupling another level lies only 29 meV beyond it, and may be among those pairs.", "Without the coupling, the conduction edge isn't a threefold level that lies clear of the other bands, so it gets no split-off energy."]}, "run_times": {"this_property": ["r²SCAN+SOC single point with band energies (22 atoms, 4×4×4 k-mesh, with a search for the band edges over many further k-points): 11 s on 16 vCPUs (Intel Xeon)."]}}